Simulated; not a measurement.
{"formula": "AgZr2(PO4)3", "space_group": "R-3c", "property": "lattice thermal conductivity", "of": {"temperature_K": 600}, "method": {"name": "the phonons' Boltzmann equation with three-phonon, four-phonon and isotope scattering, and wave-like tunnelling between branches, on forces from r²SCAN", "program": "The DFT code, phono3py 4.13 and FourPhonon 1.3, with our own scripts for the force constants", "known_error": "In our tests near 300 K, some in PBEsol, crystals that were too anharmonic for this method or had imaginary modes came out at 0.3 to 4 times the measured value."}, "notes": ["The crystal is taken as perfectly ordered, and any mixing of its elements on one kind of site, as in a solid solution, would usually lower the conductivity, and greatly if their masses differ widely.", "Wavevectors q are in the reciprocal axes of the conventional cell.", "The remaining notes are on the crystal's structure and ground state.", "r²SCAN puts Cu's and Ag's filled d levels too high, so such a compound's gap is typically 0.8 to 1.5 eV too narrow, and can close."], "caution": "Some of these results are doubtful; see the notes after them.", "values": {"conductivity_W_per_m_K": null}, "structure": {"cell": {"a": 8.877, "c": 22.802}, "sites": [["Ag", "6b", 0, 0, 0], ["Zr", "12c", 0, 0, 0.1449], ["P", "18e", 0.2896, 0, 0.25], ["O", "36f", 0.0156, 0.1992, 0.1951], ["O", "36f", 0.0248, 0.1957, 0.9127]], "relaxed_in": "r²SCAN", "starting_structure": "a calculated one from the Materials Cloud three-dimensional crystals database, as copied in the data set Massive Atomic Diversity"}, "ground_state": {"method": "r²SCAN", "program": "dft", "energy_above_hull_meV_per_atom": 0, "magnetic_order": "none"}, "notes_on_the_results": {"notes": ["The conductivity isn't settled, since at 600 K the calculated widths of its phonons are on average 31.3% of their frequencies, counting none as over 100%, and we trust this perturbation theory only up to 8%. Without four-phonon scattering, whose calculated rates are unsure once they are so high, the mean width would be 14.8%. The fitted force constants give no imaginary phonon.", "The solution itself came to 0.95 W/(m K), as a mean over directions. That and the figures below may be far off, and count as no values. In our tests, crystals that were too anharmonic mostly came out at 0.4 to 0.9 times their measured conductivities, but CuI at 4 times. The force constants were fitted to the forces in 40 randomly displaced supercells, with Born charges found by perturbation theory with r²SCAN.", "By direction, the solution came to 0.95 W/(m K) in the plane of a and b, and 0.96 along c.", "The heat capacity is 2.50 MJ/(m³ K). In displacements as large as classical thermal motion's, the cubic forces are 19% of the harmonic ones. The strongest bonds set that figure, which says little of a loosely held atom. Over all the modes, most of which carry little heat, the phonons' widths are on average 31.3% of their frequencies, and would be 14.8% without four-phonon scattering. Four-phonon collisions make 41% of the scattering of those that carry the heat.", "Half of the heat is carried by phonons below 218 cm⁻¹, and nine tenths below 1113, in a spectrum that reaches 1236 and whose widest gap runs from 655 to 999. Half is carried by free paths of over 0.23 nm, in modes that hold 7.6% of the heat capacity. Half is carried by phonons that are faster than 1.9 km/s, and half by those that live longer than 0.14 ps. These medians follow whichever modes still carry the heat, so more scattering can raise them.", "By frequency, in steps of 200 cm⁻¹ from zero, the shares of the heat are 44, 36, 6, 3, 0 and 9%, with 2% above 1200. By branch, counted from the lowest at each wavevector, the first 6 carry 0, 0, 0, 1, 5 and 6%, and the other 102 together 87%.", "These are the 8 modes with the largest shares of the heat on this mesh of 225 wavevectors, each with its number of equivalent wavevectors, its frequency, speed and lifetime, and their joint share: branch 6 at q = (1/5, 0, 1/3), ×6, 44 cm⁻¹, 3.8 km/s, 0.42 ps, 2.2%; branch 105 at q = (0, 1/5, 1/3), ×6, 1148 cm⁻¹, 6.4 km/s, 0.18 ps, 0.9%; branch 16 at q = (1/5, 1/5, 0), ×6, 111 cm⁻¹, 4.5 km/s, 0.14 ps, 0.8%; branch 105 at q = (1/5, 0, 1/3), ×6, 1151 cm⁻¹, 6.8 km/s, 0.13 ps, 0.8%; branch 31 at q = (2/5, 0, 1/3), ×6, 195 cm⁻¹, 3.1 km/s, 0.34 ps, 0.7%; branch 5 at q = (1/5, 0, 2/3), ×6, 45 cm⁻¹, 3.1 km/s, 0.28 ps, 0.7%; branch 53 at q = (1/5, 1/5, 4/3), ×12, 351 cm⁻¹, 3.1 km/s, 0.16 ps, 0.7%; branch 7 at q = (1/5, 0, 0), ×6, 65 cm⁻¹, 5.8 km/s, 0.05 ps, 0.7%. The modes nearest Γ also stand for the longer waves that the mesh misses, so their shares, and those of the lowest frequencies, depend on the mesh. The four-phonon rates are sampled at random, so the lifetime and share of a mode that is scattered mostly that way can be far off.", "It would be 13% higher without four-phonon scattering, the same with one isotope of each element, and the same by relaxation times. Tunnelling between modes gives 89% of it, or 0.85 W/(m K), which is left out of the shares of the heat above. In grains of 100 nm, whose walls scatter every phonon, it is 0.95 W/(m K), or 100% as much. Of the heat in those grains, tunnelling aside, half is carried below 218 cm⁻¹ and nine tenths below 1111, and the lowest three branches carry 1%. Tunnelling isn't calculated again for the mean values without four-phonon scattering, with one isotope of each element and in grains, but is held at 0.85 W/(m K).", "By the fitted force constants, the lowest optical mode at Γ is 17 cm⁻¹, moving the atoms mostly perpendicular to c, with 94% of its kinetic energy on Ag; and the lowest mode of the waves that double the cell, at q = (0, 0, 3/2), is 13 cm⁻¹, moving the atoms mostly perpendicular to c, with 98% of its kinetic energy on Ag. Under 40 cm⁻¹ the fit can be off by tens of cm⁻¹, and can hide a weak instability.", "At 600 K its phonons are strongly damped. Heat then also shifts their frequencies, which is left out, and can change the value by a third or more. The widths and the four-phonon share may be too high, and the conductivity too low, since the crystal has stiff bonds, with phonons up to 1236 cm⁻¹, and where such bonds swing, as in a molecular ion, this method can overstate four-phonon scattering.", "A separate calculation of its harmonic spectrum, by frozen waves, found no imaginary mode at its own wavevectors."]}, "run_times": {"this_property": ["Drawing of randomly displaced supercells: 4 s on 4 vCPUs (Intel Xeon).", "r²SCAN single point, 44 runs: from 10 s (108 atoms, 2 k-points) to 55 s (180 atoms, 4 k-points) on 16 vCPUs, summing to 19 min.", "r²SCAN DFPT permittivity and Born charges with their ground state (36 atoms, 25 k-points, further k-points of its own for the field's response): 28 s on 16 vCPUs (AMD EPYC).", "phono3py and FourPhonon, phonon Boltzmann transport with three-phonon scattering and randomly sampled four-phonon processes, after a fit of force constants to given forces (36 atoms, 225 three-phonon q-points): 9.3 min on 16 vCPUs (AMD EPYC).", "Together these used 7.6 vCPU-hours."]}}